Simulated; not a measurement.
{"formula": "Ge2Sb2Te5", "space_group": "P-3m1", "property": "surface energy and band edges", "of": {"face": "(0 0 0 1)", "termination": "Te, with Sb at 1.71 Å beneath it as cut"}, "method": {"name": "r²SCAN+rVV10 on a slab, with HSE06 for the band edges that are marked so", "program": "dft", "known_error": "In our tests on ten faces, ionisation energies were on average 0.4 eV off in HSE06 and 0.8 in r²SCAN, and up to 1.1 and 1.7 too low (MgO), and seven faces' affinities 0.3 and 0.4 eV off on average, and up to 0.9 and 1.2; the surface energy is untested."}, "notes": ["Layers, chains or molecules can stay where the learned potential left them, with forces under the limit, so the outer atoms' moves are unsure.", "The cut breaks no bond between nearest neighbours.", "The slab is bare and stoichiometric. A learned potential (PET-OMat) chose its cut and starting positions, from which r²SCAN+rVV10 relaxed it, with its middle held. A reconstruction may have been missed.", "The remaining notes are on the crystal's structure and ground state.", "A crystal with this formula and space group has been made, but this one began from another, predicted structure, and needn't have the same arrangement of atoms.", "Without spin–orbit coupling, a narrow gap in r²SCAN+rVV10 of a compound of Sb, Te, Hg or Tl can be too wide as well as too narrow.", "With spin–orbit coupling a gap in r²SCAN+rVV10 is usually too narrow, so it needn't be nearer the real one than the gap without."], "caution": "Some of these results are doubtful; see the notes after them.", "structure": {"cell": {"a": 4.246, "c": 17.214}, "sites": [["Ge", "2d", "1/3", "2/3", 0.0993], ["Sb", "2c", 0, 0, 0.3134], ["Te", "1a", 0, 0, 0], ["Te", "2d", "1/3", "2/3", 0.4126], ["Te", "2d", "1/3", "2/3", 0.8038]], "relaxed_in": "r²SCAN+rVV10", "starting_structure": "a calculated one from the Materials Project", "slab": {"atoms": 18, "thickness_A": 34.4, "surface_cell": {"a": 4.25, "b": 4.25, "gamma": 120.0}}}, "values": {"surface_energy_J_per_m2": 0.16, "cleavage_energy_meV_per_A2": 20.1, "ionisation_energy_eV": 4.48, "electron_affinity_eV": 4.18, "ionisation_energy_hse06_eV": 4.57, "electron_affinity_hse06_eV": 4.04, "gap_at_face_eV": 0.3, "tensile_surface_stress_averaged_over_directions_N_per_m": 0.2, "outer_atoms_move_out_from_slab_middle_A": {"Te": 0.0}}, "ground_state": {"method": "r²SCAN+rVV10", "program": "dft", "energy_above_hull_meV_per_atom": 17, "magnetic_order": "none"}, "notes_on_the_results": {"notes": ["The values leave out spin–orbit coupling, which takes the crystal's gap from 0.30 to 0.00 eV, and can move both band edges. If it inverts the bands, the real face may have states that cross the gap."]}, "run_times": {"this_property": ["The learned potential PET-OMat, first guess at the structure, which DFT may not use (9 atoms): 8 s on 4 vCPUs (AMD EPYC).", "The learned potential PET-OMat, screening and relaxations of candidate slabs (at most 128 atoms, 14 faces): 4.9 min on 16 vCPUs (Intel Xeon).", "r²SCAN+rVV10 relaxation in a fixed cell (9 atoms, 36 k-points, cell with vacuum, 5 steps): 16 s on 4 vCPUs (AMD EPYC).", "r²SCAN+rVV10 relaxation in a fixed cell (18 atoms, 36 k-points, cell with vacuum, 4 steps): 8 s on 16 vCPUs (AMD EPYC).", "r²SCAN+rVV10 single point, 4 runs: from 6 s (9 atoms, 16 k-points, cell with vacuum) to 20 s (18 atoms, 49 k-points, cell with vacuum) on 4 vCPUs (AMD EPYC), summing to 44 s.", "r²SCAN+rVV10 single point with band energies (18 atoms, 49 k-points, bands at 16 k-points, cell with vacuum): 12 s on 16 vCPUs (AMD EPYC).", "r²SCAN+rVV10 single point with band energies (9 atoms, 98 k-points, bands at 1 k-point): 8 s on 4 vCPUs (AMD EPYC).", "HSE06 single point with band energies, 2 runs (9 atoms, 98 k-points): 34 s (bands at 4 k-points) and 39 s (bands at 6 k-points) on 16 vCPUs (AMD EPYC).", "HSE06 single point (9 atoms, 16 k-points, cell with vacuum): 24 s on 16 vCPUs (AMD EPYC).", "Together these used 1.9 vCPU-hours."]}}